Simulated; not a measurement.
{"material": "amorphous SiO₂/largely crystalline HfO₂ with an oxide layer of 75% Tc and 25% Ba", "family": "dipole layers between amorphous silica and largely crystalline hafnia", "design": {"dopant": "Tc", "codopant": "Ba", "share": 25}, "added_cations_1e14_per_cm2": {"Ba": 1.81, "Tc": 5.44}, "method": "Learned potentials made this structure. NEP89 quenched the two films, and PET-MAD relaxed them, and then, with every mass set to 25 u, melted the middle of the stack at 5000 K, held it at 3200 K for 4.5 ps, cooled it to 1400 K in 9 ps and then to 100 K, and relaxed it. r²SCAN at 500 eV (PAW, Γ point, dipole correction) then relaxed it for up to 12 steps, towards 0.12 eV/Å. Atoms tagged 0 stayed where the potentials put them, and those tagged 2 moved as one body. The undoped stacks' and crystalline oxides' values were calculated beforehand in the DFT code, with the same PAW files. A threshold shift is the vacuum step of a blank, which is the same stack with a layer of HfO₂, less this stack's. In trials with Tc alone, no chain of bonds joined the silica to the hafnia in 8 of 11 cells. The shift of such a cell is that of two separate faces with the oxide between them, and not of a bonded gate stack.", "check_against_measurements": "This method missed its check: for six elements, differences between mean shifts were 0.32 V off, where 0.25 was allowed and predicting no change gives 0.44. That supports a large change's direction, and not its size. The other quantities are unchecked. No measured shift was compared for Ba. No measured shift was compared for Tc.", "limits": "There is no silicon channel, gate metal or fixed charge, and the layer was put at the interface by hand. The potentials have no explicit long-range electrostatics. PET-MAD's energies favour large dipoles more than r²SCAN's do, so it probably exaggerates differences between layers. The slab's free faces can set its gap. The melt's height is fixed by an assumed volume for each oxide, which the added thickness mostly repeats.", "note": "This is one small glass. Its step scatters from glass to glass by 0.6 to 1.2 V, depending on the layer, so only the mean of many is a prediction. A state's shares are as the DFT code divides it among the atoms, and another division would give other shares.", "zero_of_the_shifts": "The blank only adds HfO₂ to HfO₂, which should shift nothing, yet its vacuum step lies 0.26 ± 0.05 V from that of the stack with no layer, for an unknown cause. So the zero of these shifts is unsure by about that much, and those from the blank were mostly more negative than the measured ones.", "left_out_of_the_mean_because": "the gap was under 0.2 eV", "r2SCAN": {"vacuum_step_hafnia_less_silica_eV": 0.11, "slab_gap_eV": 0.057, "highest_filled_state_shares": {"O": 0.95, "Si": 0.0, "Hf": 0.04, "Tc": 0.0, "Ba": 0.0}, "lowest_empty_state_shares": {"O": 0.49, "Si": 0.02, "Hf": 0.0, "Tc": 0.49, "Ba": 0.0}, "threshold_shift_V": -2.016, "largest_force_left_eV_per_angstrom": 0.108, "dopants": {"Ba": {"effective_coordination_number": 4.91, "oxygen_bond_angstrom": 2.654, "share_of_its_oxygens_on_Si": 0.33, "share_of_its_oxygens_on_Hf": 0.25}, "Tc": {"effective_coordination_number": 4.02, "oxygen_bond_angstrom": 1.733, "share_of_its_oxygens_on_Si": 0.08, "share_of_its_oxygens_on_Hf": 0.4}}, "Si_O_Si_bridges": 46, "oxygens_on_one_Si": 4, "O_O_bonds": 0}, "structure_from_the_learned_potentials": {"cell_angstrom": [10.5, 10.5, 32.0], "elements": "O O O O O Si O Si O O O O Si O Si O Si O Si O O O O Si O Si Si Si O Si O O O Si O Si Si O Si Si O O Si O O Si O Si O O O O O O O Si Si O O O O Si O O O O O O Si O O Si O Hf O O O O Hf Hf O O Hf O O Hf O O Hf O Hf O O O O O Hf O Hf O O O O O O O Hf O O O Hf Hf Hf O O Hf O Hf Hf O O O Hf Hf Hf O O O O O O Hf Hf Hf O O Hf O O O O O O Hf Tc Tc O O O Ba O O O Tc O O O Ba O O O O O O O O O Tc O O O Tc O O Tc", "tags": "0001011101010110011000000001011011100000001011011100110001011111101111011222212112112211212122221211222212212112211212122211112221121112111112121111111111111111111111111111111", "positions_angstrom": [[1.98, 3.914, 8.025], [7.871, 2.614, 8.143], [5.545, 5.747, 6.647], [5.529, 8.394, 10.528], [4.013, 0.08, 6.067], [1.63, 4.304, 11.288], [4.626, 4.517, 13.059], [2.274, 2.077, 14.718], [9.98, 6.447, 5.265], [0.046, 10.214, 16.816], [4.756, 4.007, 8.415], [7.822, 0.707, 11.994], [0.583, 4.335, 8.755], [7.408, 9.829, 9.652], [4.144, 7.596, 10.476], [0.914, 9.46, 9.005], [7.845, 2.907, 6.528], [0.915, 3.14, 14.561], [2.331, 10.066, 9.5], [8.814, 4.104, 6.007], [8.344, 1.584, 5.693], [6.611, 7.559, 8.324], [1.002, 4.284, 5.612], [5.262, 9.753, 6.683], [1.362, 9.98, 6.491], [8.335, 0.04, 6.215], [10.143, 5.045, 6.106], [5.368, 5.645, 12.193], [5.351, 8.254, 6.06], [7.855, 2.314, 12.198], [5.656, 5.025, 10.705], [2.798, 0.661, 8.319], [0.844, 4.817, 12.632], [8.519, 10.287, 10.801], [3.094, 7.971, 14.677], [9.176, 7.733, 5.904], [5.084, 4.227, 6.845], [10.095, 8.07, 7.201], [2.203, 3.553, 6.437], [0.196, 9.522, 7.556], [6.27, 3.27, 6.277], [4.989, 9.603, 8.27], [2.489, 1.549, 11.913], [9.394, 0.018, 7.47], [9.312, 0.916, 9.925], [4.369, 4.907, 9.711], [2.123, 1.965, 6.132], [4.794, 2.907, 13.122], [9.424, 9.144, 11.374], [6.425, 2.667, 12.963], [6.756, 10.362, 6.554], [8.835, 9.25, 5.286], [3.144, 4.466, 10.714], [2.036, 1.062, 13.399], [10.26, 2.956, 8.928], [2.582, 0.539, 6.719], [6.294, 7.138, 6.777], [2.986, 8.674, 10.137], [7.734, 7.048, 6.096], [9.214, 2.828, 13.008], [8.042, 3.02, 10.718], [10.315, 3.904, 13.604], [9.298, 5.047, 14.216], [3.827, 2.61, 14.406], [1.474, 2.705, 11.409], [10.331, 5.324, 7.708], [2.218, 0.333, 10.91], [0.76, 5.072, 10.156], [8.837, 2.368, 9.433], [4.04, 2.056, 11.922], [3.7, 4.014, 6.029], [6.214, 8.898, 9.173], [5.437, 2.671, 23.052], [1.881, 7.273, 25.207], [5.378, 0.59, 26.735], [0.13, 0.904, 24.908], [5.377, 3.398, 26.672], [3.807, 2.444, 20.847], [8.881, 2.023, 25.202], [3.769, 8.993, 22.686], [9.095, 10.007, 22.605], [1.878, 0.591, 26.73], [3.502, 3.313, 22.605], [1.865, 2.128, 23.052], [5.382, 8.651, 26.681], [5.382, 7.274, 25.211], [3.628, 7.878, 21.013], [5.55, 6.446, 14.905], [3.631, 9.939, 26.306], [1.883, 7.485, 23.136], [0.132, 9.941, 26.304], [5.732, 2.058, 18.373], [3.63, 0.905, 24.914], [8.881, 5.838, 26.732], [5.376, 5.837, 26.734], [7.134, 8.682, 24.729], [0.318, 6.617, 18.89], [0.13, 6.157, 24.912], [2.228, 9.568, 19.912], [9.024, 6.0, 19.496], [1.879, 5.837, 26.728], [3.63, 6.158, 24.912], [1.877, 3.398, 26.667], [7.13, 6.158, 24.919], [7.468, 0.185, 20.983], [3.624, 3.427, 24.717], [0.128, 4.687, 26.297], [5.411, 10.048, 22.669], [0.13, 8.678, 24.726], [1.884, 0.915, 19.2], [0.204, 3.359, 22.558], [3.626, 4.687, 26.298], [5.379, 2.023, 25.205], [8.822, 2.271, 23.12], [4.091, 10.193, 19.649], [7.132, 9.94, 26.31], [9.968, 7.483, 17.18], [1.879, 2.022, 25.198], [7.186, 9.136, 22.591], [1.884, 8.649, 26.676], [8.879, 3.399, 26.671], [0.125, 3.428, 24.714], [1.915, 5.931, 21.715], [3.779, 1.552, 19.192], [0.17, 8.692, 22.543], [8.857, 7.535, 23.043], [7.128, 3.432, 24.719], [7.13, 0.908, 24.921], [8.882, 8.65, 26.684], [7.518, 2.897, 20.444], [3.268, 3.475, 18.212], [7.128, 4.688, 26.303], [7.29, 3.45, 22.604], [5.234, 6.562, 21.177], [10.089, 1.792, 21.03], [8.885, 0.592, 26.732], [8.558, 6.271, 21.373], [1.947, 9.755, 21.964], [5.272, 7.453, 23.046], [0.178, 7.107, 21.183], [9.027, 4.689, 22.524], [3.639, 8.681, 24.725], [1.807, 4.624, 23.176], [8.882, 7.277, 25.212], [7.059, 3.124, 18.761], [4.699, 7.978, 15.295], [2.214, 6.098, 19.668], [4.504, 5.746, 19.223], [1.371, 8.311, 18.737], [0.856, 8.498, 12.595], [8.344, 2.878, 17.68], [2.21, 1.528, 16.172], [6.716, 5.202, 21.619], [9.552, 8.95, 16.296], [0.762, 4.388, 20.949], [8.978, 0.608, 18.911], [7.945, 6.868, 15.625], [0.496, 2.442, 17.681], [6.971, 4.268, 15.417], [10.321, 9.554, 20.506], [4.0, 6.454, 9.316], [1.211, 5.129, 17.798], [4.229, 6.845, 11.947], [7.034, 7.759, 21.089], [6.583, 4.7, 18.515], [9.827, 8.745, 14.605], [3.513, 5.847, 16.759], [3.104, 5.217, 18.256], [4.694, 8.308, 16.952], [7.97, 9.425, 16.59], [3.887, 5.184, 21.821], [9.165, 0.405, 20.585], [5.542, 9.225, 14.541], [6.868, 5.923, 12.835], [7.493, 5.628, 14.609]]}, "structure_after_r2SCAN": {"cell_angstrom": [10.5, 10.5, 32.0], "elements": "O O O O O Si O Si O O O O Si O Si O Si O Si O O O O Si O Si Si Si O Si O O O Si O Si Si O Si Si O O Si O O Si O Si O O O O O O O Si Si O O O O Si O O O O O O Si O O Si O Hf O O O O Hf Hf O O Hf O O Hf O O Hf O Hf O O O O O Hf O Hf O O O O O O O Hf O O O Hf Hf Hf O O Hf O Hf Hf O O O Hf Hf Hf O O O O O O Hf Hf Hf O O Hf O O O O O O Hf Tc Tc O O O Ba O O O Tc O O O Ba O O O O O O O O O Tc O O O Tc O O Tc", "tags": "0001011101010110011000000001011011100000001011011100110001011111101111011222212112112211212122221211222212212112211212122211112221121112111112121111111111111111111111111111111", "positions_angstrom": [[1.98, 3.914, 8.025], [7.871, 2.614, 8.143], [5.545, 5.747, 6.647], [5.529, 8.381, 10.523], [4.013, 0.08, 6.067], [1.605, 4.329, 11.292], [4.614, 4.51, 13.07], [2.238, 2.077, 14.742], [9.98, 6.447, 5.265], [-0.119, 10.342, 16.858], [4.756, 4.007, 8.415], [7.802, 0.725, 11.99], [0.583, 4.335, 8.755], [7.399, 9.831, 9.659], [4.136, 7.599, 10.475], [0.914, 9.46, 9.005], [7.845, 2.907, 6.528], [0.906, 3.15, 14.521], [2.324, 10.072, 9.506], [8.814, 4.104, 6.007], [8.344, 1.584, 5.693], [6.611, 7.559, 8.324], [1.002, 4.284, 5.612], [5.262, 9.753, 6.683], [1.362, 9.98, 6.491], [8.335, 0.04, 6.215], [10.143, 5.045, 6.106], [5.35, 5.638, 12.203], [5.351, 8.254, 6.06], [7.827, 2.326, 12.191], [5.63, 5.009, 10.714], [2.798, 0.661, 8.319], [0.796, 4.842, 12.622], [8.506, 10.295, 10.808], [2.969, 7.992, 14.438], [9.176, 7.733, 5.904], [5.084, 4.227, 6.845], [10.095, 8.07, 7.201], [2.203, 3.553, 6.437], [0.196, 9.522, 7.556], [6.27, 3.27, 6.277], [4.989, 9.603, 8.27], [2.477, 1.572, 11.916], [9.394, 0.018, 7.47], [9.3, 0.925, 9.931], [4.351, 4.907, 9.712], [2.123, 1.965, 6.132], [4.773, 2.9, 13.137], [9.412, 9.172, 11.405], [6.404, 2.673, 12.968], [6.756, 10.362, 6.554], [8.835, 9.25, 5.286], [3.119, 4.48, 10.714], [2.009, 1.062, 13.395], [10.26, 2.956, 8.928], [2.582, 0.539, 6.719], [6.294, 7.138, 6.777], [2.997, 8.696, 10.141], [7.734, 7.048, 6.096], [9.175, 2.866, 13.01], [8.03, 3.03, 10.714], [10.311, 3.904, 13.588], [9.26, 5.061, 14.238], [3.798, 2.592, 14.41], [1.456, 2.729, 11.433], [10.331, 5.324, 7.708], [2.202, 0.362, 10.904], [0.742, 5.078, 10.15], [8.833, 2.375, 9.435], [4.023, 2.072, 11.92], [3.7, 4.014, 6.029], [6.213, 8.896, 9.174], [5.427, 2.563, 23.092], [1.876, 7.159, 25.244], [5.373, 0.476, 26.772], [0.125, 0.789, 24.945], [5.372, 3.283, 26.71], [3.84, 2.377, 20.861], [8.876, 1.909, 25.239], [3.752, 8.866, 22.73], [9.096, 9.896, 22.612], [1.873, 0.476, 26.767], [3.502, 3.208, 22.642], [1.867, 2.019, 23.074], [5.377, 8.536, 26.718], [5.377, 7.16, 25.248], [3.661, 7.805, 21.023], [5.524, 6.606, 14.563], [3.626, 9.825, 26.343], [1.881, 7.367, 23.156], [0.127, 9.827, 26.341], [5.703, 2.026, 18.331], [3.625, 0.79, 24.952], [8.876, 5.724, 26.769], [5.371, 5.722, 26.772], [7.13, 8.568, 24.767], [0.295, 6.63, 18.95], [0.125, 6.042, 24.95], [2.216, 9.528, 19.941], [9.036, 5.879, 19.539], [1.874, 5.723, 26.765], [3.625, 6.043, 24.949], [1.872, 3.283, 26.704], [7.125, 6.044, 24.956], [7.415, 0.136, 21.135], [3.619, 3.313, 24.754], [0.123, 4.572, 26.334], [5.384, 9.926, 22.728], [0.125, 8.563, 24.764], [1.876, 0.885, 19.246], [0.188, 3.226, 22.587], [3.621, 4.573, 26.336], [5.374, 1.908, 25.243], [8.808, 2.161, 23.152], [4.076, 10.143, 19.613], [7.127, 9.826, 26.348], [9.665, 7.643, 17.392], [1.874, 1.908, 25.236], [7.152, 9.018, 22.633], [1.879, 8.534, 26.713], [8.874, 3.284, 26.708], [0.12, 3.314, 24.751], [1.901, 5.798, 21.74], [3.776, 1.509, 19.2], [0.184, 8.569, 22.57], [8.861, 7.426, 23.067], [7.123, 3.317, 24.757], [7.126, 0.794, 24.958], [8.877, 8.535, 26.721], [7.473, 2.807, 20.44], [3.178, 3.456, 18.221], [7.124, 4.574, 26.34], [7.275, 3.339, 22.656], [5.222, 6.46, 21.213], [10.063, 1.708, 21.034], [8.88, 0.477, 26.769], [8.538, 6.154, 21.413], [1.958, 9.653, 22.008], [5.272, 7.33, 23.082], [0.179, 7.007, 21.19], [9.026, 4.573, 22.542], [3.634, 8.566, 24.762], [1.793, 4.512, 23.208], [8.877, 7.162, 25.249], [7.041, 3.062, 18.769], [4.62, 8.123, 14.914], [2.177, 6.042, 19.694], [4.474, 5.691, 19.217], [1.366, 8.303, 18.715], [0.889, 8.871, 12.786], [8.337, 2.806, 17.696], [2.132, 1.514, 16.179], [6.707, 5.089, 21.65], [9.393, 9.055, 16.383], [0.777, 4.236, 20.966], [8.866, 0.421, 19.019], [7.814, 6.919, 15.579], [0.476, 2.468, 17.893], [6.832, 4.416, 15.368], [10.363, 9.489, 20.575], [3.992, 6.457, 9.314], [1.181, 5.211, 17.749], [4.234, 6.844, 11.94], [7.025, 7.654, 21.122], [6.588, 4.651, 18.561], [9.801, 8.666, 14.739], [3.512, 5.872, 16.77], [3.069, 5.21, 18.247], [4.728, 8.543, 16.533], [7.795, 9.565, 16.471], [3.872, 5.082, 21.841], [9.125, 0.288, 20.695], [5.314, 9.367, 14.011], [6.923, 5.847, 12.759], [7.511, 5.67, 14.527]]}, "run_times": ["melt and quench of 2 cells with the learned potential PET-MAD, 64 runs (175 atoms): 2,248 to 10,662 s each on 4 vCPUs (AMD EPYC, Intel Xeon).", "r²SCAN relaxation, 127 runs (175 atoms): 218 to 2,602 s each on 16 vCPUs (AMD EPYC, Intel Xeon).", "HSE06 single point, 2 runs (175 atoms): 895 to 1,028 s each on 16 vCPUs (AMD EPYC)."]}